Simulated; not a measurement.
{"fragment": "CO", "formula": "CO", "covered_by": "Cl*, 3 in the cell, or 3.0 a nm²", "face": "Rh(111)", "about": "Part of a network of reactions for the thermal atomic layer deposition of Rh on itself. The slab was cut from the crystal at rev-vdW-DF2's lattice (a = 3.811 Å), and is 6.6 Å thick, with its lowest 50% of atoms held. In rev-vdW-DF2's tests of this slab with Cl, CO and an adatom, a finer k-mesh than the energies' moved an energy of adsorption by up to 0.01 eV (0.6%), a wider cell (where the site was the same) by 0.04 eV (2.1%), and more held layers by 0.06 eV (3.0%), where the percentages are of those energies' mean size. The clean slab has no moment in rev-vdW-DF2, but r²SCAN+rVV10 has a magnetic state that is 3 meV an atom lower, which isn't used.", "method": "Plane-wave PAW DFT in our DFT code. rev-vdW-DF2 made the structures and vibrations, from starts that learned potentials proposed, and r²SCAN+rVV10, optB88-vdW and RPBE are single points on those structures. optB88-vdW is close kin to rev-vdW-DF2, so their agreement shows little. RPBE has no dispersion, so it binds large fragments too weakly, to the slab and to each other. A star marks what is adsorbed. Energies are electronic, with no zero-point energy unless they say so. PET-MAD ran with D3 dispersion. The slab is Rh64, with its lowest 32 atoms held, in a cell of 1.01 nm² by 22.5 Å, with a dipole correction. Its k-mesh is 2×2 shifted for structures and 3×3 shifted for energies, which are extrapolated from a Gaussian smearing of 0.2 eV. Each energy had a search for lower electronic states. rev-vdW-DF2's also tested for a magnet, and the other methods have spin only where it found one. In a bond or a structure the slab's atoms are marked (s) and the layer's (l), and z is from the slab's highest atom under the layer alone. Atoms count as bonded within 1.22 times the sum of their covalent radii plus 0.1 Å, and hollows of different stacking aren't told apart. Wavenumbers are with the slab held still, so by the reduced mass the stretch of a bond to one of its atoms is too low, by up to about half where that atom is much the lighter. The layer is held still too, so the stretch of a heavy atom's bond to one of its light atoms can be several times too low. The layer's copies are spectators, and whatever the equation names is added to them. Every structure has that same count, which stay whole on the slab but are arranged anew, and its energy is taken against the layer alone, as its own search arranged it, which needn't be the lowest way. What is added can squeeze the spectators into the rest of a small cell, which can cost more than on a wide face at this coverage. Only a metal atom that is added, bare or in a complex, may bond to spectators, and not if one of its ligands is their like. Any other bond to one counts as another species, and so as another step. Whether such a layer would form, or last at a process's temperature, isn't tested here.", "the_layer_alone_in_rev-vdW-DF2": {"copies_by_their_bonds": {"Cl to 3 Rh": 3}}, "known_errors": ["Against 9 binding energies of H, O and small molecules on Ru, Rh and Ir, derived from measurements, the mean absolute error was 0.33 eV (29% of the mean size) in rev-vdW-DF2, 0.49 (43%) in r²SCAN+rVV10, 0.33 (29%) in optB88-vdW and 0.29 (25%) in RPBE. In rev-vdW-DF2, all of them were too strong. RPBE's error is mostly that of NH₃ and two alkanes, which it binds too weakly or not at all. In rev-vdW-DF2, 7 differences between them of over 0.2 eV (0.61 on average) were 25% off, and 100% had the right sign. So rev-vdW-DF2 missed our pass mark (0.2 eV and 25%, with differences under 50% off and 85% right in sign). Trends between faces are barely tested. No measured case had a halogen, a precursor or a large ligand, or was on Mo or a compound.", "That check is of clean faces. Among spectators only two values were checked, water's binding among O on Ru and CO's barrier to burning among O on Rh (with 0.44 of a layer, against the measured 0.5), and the mean absolute error was 0.18 eV (20% of the mean size) in rev-vdW-DF2, 0.33 (37%) in r²SCAN+rVV10, 0.18 (21%) in optB88-vdW and 0.27 (30%) in RPBE. These are too few for a pass.", "A lower arrangement may exist. A fragment that is no step's reactant has seldom had such a start.", "Of 161 random states and tops on covered faces, a search twice as long from another seed found one lower by over 0.1 eV for 29 (18%), by 1.12 eV at most, and only a higher one for 25. It found one for 1 of the 2 that had none.", "In 14 random cases with no spin in the narrower cells, VASP's r²SCAN+rVV10 gave the saddles' heights over their two ends within 0.008 eV of this program's on average (1.0% of their mean size), and 0.04 eV at worst."], "search": "The learned potential PET-MAD relaxed 56 starts, and then 32 changes to the lowest. Another learned potential relaxed the lowest again. DFT relaxed 5 of the proposed structures.", "reaction": "CO(g) → CO*", "its_energy_eV": {"covered": {"rev-vdW-DF2": -2.09, "r²SCAN+rVV10": -2.27, "optB88-vdW": -2.0, "RPBE": -1.55, "range": "0.72 eV, 36% of their mean size (0.27 eV without RPBE)", "signs": "agree"}, "clean": {"rev-vdW-DF2": -2.1, "r²SCAN+rVV10": -2.3, "optB88-vdW": -2.0, "RPBE": -1.58}}, "rise_from_the_clean_face_eV": {"rev-vdW-DF2": 0.01, "r²SCAN+rVV10": 0.03, "optB88-vdW": 0.01, "RPBE": 0.04, "range": "0.03 eV, of values near zero (0.02 eV without RPBE)", "signs": "too near zero to tell"}, "in_rev-vdW-DF2": {"bonded": "C to 3 Rh", "bonded_on_the_clean_face": "C to 3 Rh", "bonds_to_the_slab_Å": {"C1–Rh(s)": [2.07, 2.07, 2.08]}, "own_bonds_Å": {"C1–O2": 1.19}, "bader_charge_e": -0.33, "bader_charges_e": {"C1": 0.71, "O2": -1.05}, "work_function_eV": {"the_layer_alone": 5.26, "with_it": 5.57}, "wavenumbers_cm-1": "150 153 299 304 341 1724", "to_the_nearest_spectators_Å": ["C1–Cl(l) 4.15", "C1–Cl(l) 4.17", "C1–Cl(l) 5.62"], "structure_Å": "C1 0.00 0.00 1.38; O2 -0.01 0.03 2.57; Rh(s) -1.37 -0.80 0.04; Rh(s) -0.01 1.55 0.02; Rh(s) 1.36 -0.81 0.04; Cl(l) 2.69 3.13 1.84; Cl(l) -2.72 3.13 1.84; Cl(l) 5.38 -1.57 1.84"}, "run_times": ["a search for a fragment's layers with the learned potential PET-MAD (80 atoms): 1,320 s on 16 vCPUs (AMD EPYC).", "anneals by molecular dynamics, and relaxations with a learned potential, and not DFT (67 atoms): 103 s on one shared H100.", "relaxations with a learned potential, and not DFT, 2 runs (67 to 69 atoms): 1 to 2 s each on one shared H100.", "rev-vdW-DF2 relaxation of a slab in our DFT code, 9 runs (67 to 69 atoms): 30 to 136 s each on 16 vCPUs (AMD EPYC, Intel Xeon).", "rev-vdW-DF2 single point on a slab in our DFT code, with a search for lower electronic states, 3 runs (67 to 69 atoms): 23 to 238 s each on 16 vCPUs (AMD EPYC).", "a search for a fragment's poses with the learned potential PET-MAD (66 atoms): 106 s on 16 vCPUs (AMD EPYC).", "a search for a fragment's poses among spectators with the learned potential PET-MAD (69 atoms): 125 s on 16 vCPUs (AMD EPYC).", "r²SCAN+rVV10 single point on a slab in our DFT code, with a search for lower electronic states, 2 runs (67 to 69 atoms): 120 to 122 s each on 16 vCPUs (AMD EPYC).", "optB88-vdW single point on a slab in our DFT code, with a search for lower electronic states, 2 runs (67 to 69 atoms): 43 to 47 s each on 16 vCPUs (AMD EPYC).", "RPBE single point on a slab in our DFT code, with a search for lower electronic states, 2 runs (67 to 69 atoms): 31 to 158 s each on 16 vCPUs (AMD EPYC, Intel Xeon).", "rev-vdW-DF2 force constants of an adsorbate by finite differences in our DFT code (69 atoms): 160 s on 16 vCPUs (AMD EPYC)."]}